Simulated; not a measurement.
{"material": "amorphous SiO₂/largely crystalline HfO₂ with an oxide layer of 75% Dy and 25% Al", "family": "dipole layers between amorphous silica and largely crystalline hafnia", "design": {"dopant": "Dy", "codopant": "Al", "share": 25}, "added_cations_1e14_per_cm2": {"Al": 1.81, "Dy": 5.44}, "method": "Learned potentials made this structure. NEP89 quenched the two films, and PET-MAD relaxed them, and then, with every mass set to 25 u, melted the middle of the stack at 5000 K, held it at 3200 K for 4.5 ps, cooled it to 1400 K in 9 ps and then to 100 K, and relaxed it. r²SCAN in our DFT code at 500 eV (PAW, Γ point, dipole correction) then relaxed it for up to 12 steps, towards 0.12 eV/Å. Atoms tagged 0 stayed where the potentials put them, and those tagged 2 moved as one body. The undoped stacks' and crystalline oxides' values were calculated beforehand in our DFT code, with the same PAW files. A threshold shift is the vacuum step of a blank, which is the same stack with a layer of HfO₂, less this stack's. The learned potential is poor for open 4f shells, so it melted Y in place of Dy, and only the DFT relaxation tells the two apart. There Dy is trivalent, with its 4f electrons held in the core, so their levels are left out of the gap.", "check_against_measurements": "This method missed its check: for six elements, differences between mean shifts were 0.32 V off, where 0.25 was allowed and predicting no change gives 0.44. That supports a large change's direction, and not its size. The other quantities are unchecked. Measured with Al alone, in other stacks: +40 mV for each 10¹⁴/cm² (Suarez-Segovia et al., IEEE Electron Device Letters), and +0.12 V for 0.56 nm of its oxide (Zheng et al., IEEE Transactions on Electron Devices, 2022). Measured with Dy alone, in other stacks: about −0.25 V from a 1 nm cap, of which an unknown share reached the interface (Van Elshocht et al., Journal of Vacuum Science and Technology B 27, 209, 2009).", "limits": "There is no silicon channel, gate metal or fixed charge, and the layer was put at the interface by hand. The potentials have no explicit long-range electrostatics. PET-MAD's energies favour large dipoles more than r²SCAN's do, so it probably exaggerates differences between layers. The slab's free faces can set its gap. The melt's height is fixed by an assumed volume for each oxide, which the added thickness mostly repeats.", "note": "This is one small glass. Its step scatters from glass to glass by 0.6 to 1.2 V, depending on the layer, so only the mean of many is a prediction. A state's shares are as our DFT code divides it among the atoms, and another division would give other shares.", "caution": "Some of these results are doubtful; see the notes after them.", "zero_of_the_shifts": "The blank only adds HfO₂ to HfO₂, which should shift nothing, yet its vacuum step lies 0.26 ± 0.05 V from that of the stack with no layer, for an unknown cause. So the zero of these shifts is unsure by about that much, and those from the blank were mostly more negative than the measured ones.", "threshold_shift_of_all_cells_V": {"mean": -0.287, "standard_error": 0.082, "cells": 128, "mean_from_the_stack_with_no_layer": -0.023}, "r2SCAN": {"vacuum_step_hafnia_less_silica_eV": -1.086, "slab_gap_eV": 4.531, "highest_filled_state_shares": {"O": 0.95, "Si": 0.0, "Hf": 0.04, "Al": 0.0, "Dy": 0.01}, "lowest_empty_state_shares": {"O": 0.48, "Si": 0.01, "Hf": 0.38, "Al": 0.0, "Dy": 0.13}, "threshold_shift_V": 0.539, "largest_force_left_eV_per_angstrom": 0.63, "dopants": {"Al": {"effective_coordination_number": 4.11, "oxygen_bond_angstrom": 1.774, "share_of_its_oxygens_on_Si": 0.67, "share_of_its_oxygens_on_Hf": 0.33}, "Dy": {"effective_coordination_number": 5.27, "oxygen_bond_angstrom": 2.252, "share_of_its_oxygens_on_Si": 0.16, "share_of_its_oxygens_on_Hf": 0.88}}, "Si_O_Si_bridges": 43, "oxygens_on_one_Si": 10, "O_O_bonds": 0}, "structure_from_the_learned_potentials": {"cell_angstrom": [10.5, 10.5, 29.0], "elements": "O O Si Si O O O O O Si O O O Si Si Si O O Si O Si O O Si O Si O Si O O O O O O O Si Si O Si O Si Si Si O O O Si Si O Si O O O O Si O O Si O O O O O O Si O O O O O Si O Hf O O O O Hf Hf Hf O O O O O Hf O Hf O Hf O O O O Hf Hf O O Hf O O O Hf Hf Hf O O O O Hf O O Hf O O Hf Hf O O O O O O O O Hf O Hf O O O O Hf O O O Hf Hf O Hf O O Hf O Al O O O Dy Al Dy O O Dy Dy O Dy O O O O O O Dy", "tags": "01011100010100111110101100111011011000000010000101000001101110110101001122121222111121212111222212121112122211222112112212211112111212212221121211111111111111111111", "positions_angstrom": [[4.548, 9.423, 6.307], [9.846, 3.526, 9.344], [1.286, 8.733, 8.916], [0.407, 2.387, 9.846], [5.105, 1.221, 13.477], [3.852, 1.664, 11.036], [8.358, 1.677, 8.477], [8.595, 7.397, 7.77], [8.01, 4.345, 7.582], [4.338, 5.461, 10.075], [7.079, 8.586, 5.817], [10.216, 1.284, 10.797], [4.397, 6.359, 8.694], [4.321, 5.8, 7.197], [1.752, 8.005, 14.619], [2.642, 8.786, 11.797], [8.742, 8.646, 10.007], [8.382, 4.931, 12.524], [9.263, 5.966, 11.678], [0.946, 1.65, 8.459], [9.33, 7.343, 9.202], [2.76, 8.645, 8.228], [5.97, 1.46, 9.714], [3.81, 1.127, 12.555], [8.089, 6.135, 5.591], [7.242, 4.876, 6.238], [9.101, 7.491, 12.299], [4.566, 2.303, 9.723], [1.981, 7.906, 13.011], [6.336, 0.711, 5.335], [2.788, 5.552, 10.558], [4.757, 3.898, 9.868], [6.229, 2.314, 7.374], [0.331, 7.286, 14.982], [2.578, 1.816, 13.388], [0.662, 1.818, 6.848], [0.393, 9.435, 6.241], [3.767, 2.085, 8.309], [6.037, 2.273, 5.777], [2.039, 2.406, 6.272], [8.977, 3.139, 8.046], [6.831, 1.205, 8.375], [9.544, 0.806, 12.214], [0.237, 0.528, 5.942], [6.647, 10.227, 7.754], [4.456, 2.57, 5.636], [3.451, 2.866, 6.891], [8.192, 8.646, 11.556], [1.895, 8.942, 5.799], [1.694, 4.728, 11.417], [9.952, 2.892, 6.763], [6.951, 3.549, 5.265], [3.434, 4.455, 7.174], [9.718, 8.455, 5.648], [8.378, 7.651, 6.183], [9.01, 2.079, 13.046], [1.487, 3.269, 10.684], [3.227, 8.516, 6.654], [6.647, 8.226, 11.83], [2.284, 4.541, 12.91], [4.075, 8.146, 11.473], [3.613, 6.975, 6.327], [4.049, 3.655, 15.174], [5.386, 6.0, 11.165], [6.135, 9.835, 6.256], [8.832, 6.085, 10.098], [0.512, 7.299, 9.092], [0.321, 5.529, 11.628], [0.296, 9.447, 7.854], [5.799, 5.492, 6.631], [5.332, 7.305, 12.145], [1.704, 9.117, 10.489], [1.465, 0.238, 22.205], [5.3, 8.992, 21.726], [6.429, 5.65, 17.959], [0.097, 0.242, 23.678], [9.154, 0.228, 19.871], [9.302, 1.988, 23.305], [1.465, 7.238, 22.204], [9.302, 8.986, 23.308], [9.155, 3.854, 19.818], [6.242, 1.895, 17.764], [0.992, 1.741, 15.217], [1.182, 0.163, 20.073], [5.345, 7.241, 23.684], [7.605, 7.344, 18.29], [8.157, 0.238, 23.734], [5.041, 5.521, 19.543], [2.577, 1.988, 21.922], [10.374, 5.432, 19.683], [1.227, 7.319, 20.049], [3.961, 3.783, 19.572], [0.098, 7.241, 23.679], [8.157, 3.738, 23.732], [4.05, 8.986, 23.309], [6.714, 7.238, 22.21], [8.507, 0.204, 16.226], [0.05, 5.494, 21.721], [2.4, 0.255, 18.447], [7.825, 1.988, 21.922], [8.809, 1.921, 18.137], [6.412, 0.278, 19.97], [1.932, 3.452, 14.485], [1.465, 3.738, 22.205], [5.015, 9.023, 19.6], [8.156, 7.237, 23.735], [5.346, 0.24, 23.683], [7.826, 5.489, 21.921], [6.352, 8.966, 18.034], [5.002, 1.998, 19.496], [7.828, 8.987, 21.922], [5.346, 3.74, 23.684], [4.049, 5.487, 23.31], [9.126, 7.046, 19.629], [0.886, 5.924, 17.96], [4.05, 1.987, 23.311], [7.713, 0.229, 18.298], [6.419, 7.262, 20.053], [0.051, 8.992, 21.722], [5.299, 5.493, 21.727], [3.54, 9.067, 18.063], [0.097, 3.739, 23.677], [2.905, 3.739, 23.732], [3.586, 1.806, 17.879], [3.888, 7.249, 19.805], [10.223, 2.027, 19.633], [6.373, 3.722, 20.044], [6.714, 0.237, 22.211], [0.966, 9.029, 17.94], [8.863, 9.026, 18.154], [8.843, 6.926, 16.657], [2.905, 0.238, 23.733], [10.38, 5.553, 16.106], [0.05, 1.993, 21.72], [2.578, 8.988, 21.918], [3.871, 0.279, 19.889], [9.301, 5.488, 23.307], [6.714, 3.738, 22.21], [5.299, 1.993, 21.726], [2.476, 7.332, 18.307], [0.964, 1.82, 18.049], [2.904, 7.238, 23.732], [10.278, 8.973, 19.65], [2.577, 5.488, 21.92], [8.666, 3.67, 13.651], [5.114, 6.845, 13.683], [2.989, 10.18, 12.6], [2.805, 7.352, 15.668], [9.85, 8.959, 16.176], [1.494, 0.485, 14.031], [9.531, 2.174, 16.026], [1.784, 4.64, 16.052], [1.525, 9.56, 15.101], [7.593, 3.742, 18.247], [4.29, 5.857, 15.44], [3.716, 5.743, 17.782], [2.398, 3.706, 18.046], [7.558, 3.208, 15.027], [1.194, 3.775, 19.984], [0.154, 0.041, 13.077], [10.206, 4.1, 14.567], [8.37, 10.186, 12.02], [9.433, 4.201, 17.145], [5.656, 2.2, 15.309]]}, "structure_after_r2SCAN": {"cell_angstrom": [10.5, 10.5, 29.0], "elements": "O O Si Si O O O O O Si O O O Si Si Si O O Si O Si O O Si O Si O Si O O O O O O O Si Si O Si O Si Si Si O O O Si Si O Si O O O O Si O O Si O O O O O O Si O O O O O Si O Hf O O O O Hf Hf Hf O O O O O Hf O Hf O Hf O O O O Hf Hf O O Hf O O O Hf Hf Hf O O O O Hf O O Hf O O Hf Hf O O O O O O O O Hf O Hf O O O O Hf O O O Hf Hf O Hf O O Hf O Al O O O Dy Al Dy O O Dy Dy O Dy O O O O O O Dy", "tags": "01011100010100111110101100111011011000000010000101000001101110110101001122121222111121212111222212121112122211222112112212211112111212212221121211111111111111111111", "positions_angstrom": [[4.548, 9.423, 6.307], [9.832, 3.508, 9.356], [1.286, 8.733, 8.916], [0.392, 2.366, 9.846], [5.525, 1.029, 13.149], [3.873, 1.768, 11.005], [8.358, 1.677, 8.477], [8.595, 7.397, 7.77], [8.01, 4.345, 7.582], [4.278, 5.486, 10.06], [7.079, 8.586, 5.817], [10.231, 1.298, 10.864], [4.397, 6.359, 8.694], [4.321, 5.8, 7.197], [1.959, 8.252, 14.508], [2.705, 8.906, 11.676], [8.861, 8.715, 9.987], [8.13, 4.94, 12.235], [9.181, 5.939, 11.57], [0.946, 1.65, 8.459], [9.355, 7.386, 9.172], [2.76, 8.645, 8.228], [5.984, 1.497, 9.711], [4.098, 1.088, 12.448], [8.089, 6.135, 5.591], [7.242, 4.876, 6.238], [9.093, 7.453, 12.246], [4.592, 2.357, 9.689], [2.14, 8.014, 12.905], [6.336, 0.711, 5.335], [2.691, 5.579, 10.42], [4.766, 3.95, 9.839], [6.229, 2.314, 7.374], [0.483, 7.637, 14.818], [3.163, 1.833, 13.592], [0.662, 1.818, 6.848], [0.393, 9.435, 6.241], [3.767, 2.085, 8.309], [6.037, 2.273, 5.777], [2.039, 2.406, 6.272], [8.977, 3.139, 8.046], [6.831, 1.205, 8.375], [9.527, 0.891, 12.291], [0.237, 0.528, 5.942], [6.647, 10.227, 7.754], [4.456, 2.57, 5.636], [3.451, 2.866, 6.891], [8.266, 8.675, 11.507], [1.895, 8.942, 5.799], [1.637, 4.729, 11.307], [9.952, 2.892, 6.763], [6.951, 3.549, 5.265], [3.434, 4.455, 7.174], [9.718, 8.455, 5.648], [8.378, 7.651, 6.183], [8.903, 2.191, 13.024], [1.499, 3.245, 10.636], [3.227, 8.516, 6.654], [6.708, 8.282, 11.601], [2.359, 4.574, 12.738], [4.158, 8.361, 11.291], [3.613, 6.975, 6.327], [4.303, 4.008, 15.054], [5.257, 6.066, 11.189], [6.135, 9.835, 6.256], [8.81, 6.123, 10.001], [0.512, 7.299, 9.092], [0.231, 5.444, 11.604], [0.296, 9.447, 7.854], [5.799, 5.492, 6.631], [5.362, 7.47, 12.006], [1.674, 9.19, 10.447], [1.263, 0.601, 21.66], [5.098, 9.355, 21.181], [6.202, 6.061, 17.252], [-0.106, 0.604, 23.133], [8.959, 0.567, 19.335], [9.1, 2.35, 22.76], [1.262, 7.601, 21.659], [9.1, 9.349, 22.763], [8.849, 4.118, 19.456], [6.048, 2.146, 17.296], [1.137, 2.093, 14.856], [0.996, 0.523, 19.526], [5.143, 7.604, 23.139], [7.457, 7.721, 17.724], [7.955, 0.6, 23.189], [4.857, 5.847, 19.063], [2.375, 2.351, 21.376], [10.065, 5.679, 19.072], [1.063, 7.757, 19.522], [3.747, 4.086, 19.228], [-0.105, 7.603, 23.134], [7.954, 4.101, 23.187], [3.847, 9.349, 22.764], [6.511, 7.601, 21.665], [8.41, 0.619, 15.765], [-0.153, 5.856, 21.176], [2.196, 0.605, 17.897], [7.623, 2.351, 21.377], [8.604, 2.325, 17.632], [6.223, 0.617, 19.46], [2.451, 3.616, 14.375], [1.262, 4.101, 21.66], [4.838, 9.396, 19.062], [7.954, 7.6, 23.19], [5.143, 0.602, 23.138], [7.624, 5.852, 21.376], [6.192, 9.334, 17.489], [4.785, 2.337, 19.004], [7.625, 9.35, 21.377], [5.143, 4.102, 23.139], [3.847, 5.85, 22.765], [8.95, 7.387, 19.059], [0.818, 6.296, 17.501], [3.848, 2.349, 22.766], [7.566, 0.573, 17.792], [6.261, 7.578, 19.474], [-0.152, 9.355, 21.177], [5.097, 5.855, 21.182], [3.374, 9.444, 17.576], [-0.106, 4.102, 23.132], [2.702, 4.102, 23.187], [3.364, 2.193, 17.36], [3.742, 7.615, 19.302], [9.972, 2.39, 19.144], [6.172, 4.125, 19.445], [6.512, 0.6, 21.666], [0.782, 9.414, 17.392], [8.703, 9.365, 17.602], [8.664, 7.336, 16.034], [2.703, 0.6, 23.188], [10.238, 5.916, 15.689], [-0.153, 2.356, 21.174], [2.376, 9.351, 21.373], [3.668, 0.648, 19.358], [9.099, 5.85, 22.762], [6.511, 4.101, 21.665], [5.096, 2.356, 21.181], [2.345, 7.66, 17.813], [0.696, 2.187, 17.507], [2.702, 7.6, 23.186], [10.129, 9.296, 19.104], [2.375, 5.851, 21.375], [8.377, 3.817, 13.496], [5.223, 7.165, 13.57], [2.968, 10.348, 12.418], [2.968, 7.506, 15.522], [9.711, 9.317, 15.63], [1.702, 0.696, 13.885], [9.665, 2.489, 15.699], [1.513, 4.75, 15.668], [1.91, 9.824, 14.936], [7.375, 4.079, 17.658], [4.72, 6.176, 15.427], [3.547, 5.952, 17.444], [2.189, 4.088, 17.694], [7.325, 3.455, 14.908], [0.93, 4.107, 19.484], [0.141, 0.221, 13.257], [9.705, 4.452, 14.443], [8.46, 10.167, 12.102], [9.332, 4.868, 17.14], [5.646, 2.208, 15.054]]}, "notes_on_the_results": {"known_limit": "Where our DFT code holds a lanthanide's 4f shell in the core, it uses pslibrary's PAW files with an added f projector. That projector was set by agreement with VASP, so a repeat in VASP isn't wholly independent. "}, "run_times": ["melt and quench of 2 cells with the learned potential PET-MAD, 64 runs (164 atoms): 2,226 to 5,604 s each on 4 vCPUs (AMD EPYC, Intel Xeon).", "r²SCAN relaxation in our DFT code, 128 runs (164 atoms): 126 to 999 s each on 16 vCPUs (AMD EPYC, Intel Xeon).", "HSE06 single point in our DFT code, 4 runs (164 atoms): 630 to 1,630 s each on 16 vCPUs (AMD EPYC, Intel Xeon)."]}